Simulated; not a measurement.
{"formula": "C8H34Co4N4O18P6", "space_group": "P-1", "property": "Bader charges", "method": {"name": "r²SCAN+rVV10, with Bader's analysis of the density", "program": "our DFT code", "known_error": "In our tests on over 100 crystals, our DFT code's and VASP's mean charges of an element differed by 0.01 e in the median, and by about 0.3 e at most, in perchlorates, where our DFT code's match a calculation with all the electrons."}, "notes": ["Sites are numbered by element in the order of the structure's list, and are given only where an element's atoms differ by 0.05 e or more.", "A Bader charge is not an oxidation state: in a salt it's usually smaller, and in an alloy it also counts how the atoms share the space.", "Our own script averages the atoms' charges, and gives any maximum of the density on a bond between two like atoms of a non-metal or metalloid to those atoms.", "The remaining notes are on the crystal's structure and ground state.", "Without a U, the gap in r²SCAN+rVV10 of a compound with moments on an open d shell can be several times too narrow.", "r²SCAN+rVV10 can choose the wrong magnetic order, or give one to a crystal that really has none."], "caution": "The crystal's structure or ground state is in some doubt; see the notes after the results.", "structure": {"cell": {"a": 7.608, "b": 8.712, "c": 11.851, "alpha": 75.55, "beta": 78.46, "gamma": 69.29}, "sites": [["N", "2i", 0.0527, 0.2241, 0.1778], ["N", "2i", 0.325, 0.013, 0.4637], ["H", "2i", 0.0228, 0.2363, 0.2658], ["H", "2i", 0.0263, 0.9935, 0.7764], ["H", "2i", 0.0591, 0.6279, 0.4452], ["H", "2i", 0.0788, 0.6808, 0.9764], ["H", "2i", 0.1124, 0.03, 0.0852], ["H", "2i", 0.123, 0.5328, 0.8849], ["H", "2i", 0.1456, 0.5309, 0.2588], ["H", "2i", 0.1326, 0.2248, 0.8168], ["H", "2i", 0.17, 0.2611, 0.1426], ["H", "2i", 0.1816, 0.0826, 0.4532], ["H", "2i", 0.2224, 0.9712, 0.2153], ["H", "2i", 0.2365, 0.6888, 0.8434], ["H", "2i", 0.2689, 0.8868, 0.6348], ["H", "2i", 0.2956, 0.086, 0.6236], ["H", "2i", 0.3529, 0.9028, 0.4347], ["H", "2i", 0.3905, 0.236, 0.4233], ["H", "2i", 0.4262, 0.1393, 0.3017], ["Co", "2i", 0.4653, 0.388, 0.6623], ["Co", "2i", 0.4752, 0.7623, 0.9857], ["C", "2i", 0.0934, 0.0452, 0.1756], ["C", "2i", 0.1075, 0.6615, 0.8865], ["C", "2i", 0.3505, 0.9699, 0.5901], ["C", "2i", 0.4431, 0.1165, 0.394], ["P", "2i", 0.1554, 0.6514, 0.5262], ["P", "2i", 0.3198, 0.5141, 0.1866], ["P", "2i", 0.3131, 0.1352, 0.8524], ["O", "2i", 0.0195, 0.7931, 0.585], ["O", "2i", 0.2144, 0.4849, 0.6125], ["O", "2i", 0.2975, 0.6844, 0.1059], ["O", "2i", 0.3277, 0.6994, 0.456], ["O", "2i", 0.3209, 0.205, 0.9568], ["O", "2i", 0.3221, 0.9522, 0.8835], ["O", "2i", 0.3435, 0.3753, 0.1219], ["O", "2i", 0.475, 0.4633, 0.2659], ["O", "2i", 0.4599, 0.1659, 0.7478]], "relaxed_in": "r²SCAN+rVV10", "starting_structure": "a measured one from the Crystallography Open Database"}, "values": {"mean_charges_e": {"N": -1.15, "H": 0.06, "Co": 1.39, "C": 0.28, "P": 3.66, "O": -1.52}, "charges_of_unlike_sites_e": {"H1": 0.51, "H2": 0.05, "H3": -0.59, "H4": 0.08, "H5": 0.08, "H6": 0.06, "H7": -0.59, "H8": -0.59, "H9": 0.5, "H10": 0.54, "H11": 0.09, "H12": 0.08, "H13": 0.09, "H14": 0.07, "H15": 0.51, "H16": 0.08, "H17": 0.11}, "mean_basin_volumes_Å3": {"N": 10.8, "H": 6.2, "Co": 11.8, "C": 8.6, "P": 3.8, "O": 17.2}}, "ground_state": {"method": "r²SCAN+rVV10", "program": "our DFT code", "energy_above_hull_meV_per_atom": 114, "magnetic_order": "antiferromagnetic", "kind_of_order_is_decided_in_this_method": false}, "notes_on_the_results": {"notes": ["The remaining notes are on the crystal's structure and ground state.", "The magnetic order is undecided, since the lowest states are too close to rank with confidence.", "The gap depends on the order: in r²SCAN+rVV10 and on the same k-points, another state, with a net moment of 3.0 μB per formula unit, has a gap that is 0.09 eV narrower."]}, "run_times": {"this_property": ["Our DFT code, r²SCAN+rVV10 single point with Bader charges (74 atoms, 60 k-points, spin-polarised): 5.5 min on 16 vCPUs (Intel Xeon)."]}}